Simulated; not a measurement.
{"formula": "FeSi", "space_group": "Pm-3m", "property": "Seebeck coefficient against doping and temperature", "of": {"carriers": "electrons"}, "method": {"name": "Boltzmann equation at a constant relaxation time, on HSE06's bands with spin–orbit coupling, as our own script fitted them to its levels and r²SCAN's", "program": "The DFT code and BoltzTraP2 26.3.1", "known_error": "In our tests on five undoped semimetals at 300 K, it had the wrong sign in two, and missed the measured coefficients by 8 to 79 μV/K, while it gave another, Fe₂VAl, a false gap of about 1 eV. In later tests with the DFT code on ScAs and WSi₂, whose bands overlap by over 1 eV, it had the right signs, and missed their small coefficients by up to 7 μV/K. Our only test on a doped crystal whose bands overlap by over 0.1 eV in r²SCAN was Cu₃SbSe₄, which is really a semiconductor, and there it missed measured coefficients by up to 370 μV/K."}, "notes": ["BoltzTraP2 interpolated the bands from 598 k-points that symmetry leaves distinct, and misses further points near the edges by about 15 meV.", "Each mass is that of one parabolic band with as many electrons and the same conductivity or Seebeck coefficient. Those are of the electrons alone, and count the undoped crystal's own among them. The Seebeck mass is null where no such band was found.", "While one sign of carrier conducts, the coefficient depends on how the relaxation time changes with energy, and not on its length. The second set of values has scattering in proportion to the density of states, which in doped crystals missed measurements by more, nearly always falling short, and sometimes had the wrong sign. Among undoped semimetals it had the measured sign in CoSi, NbP, NbAs, TaAs and ScAs, but on r²SCAN's bands not in Fe₂VAl.", "Doping only moves the Fermi level in the static crystal's bands, which is crude at 10²¹ per cm³. Phonon drag and polarons are left out, and whether the crystal can be so doped or so heated isn't calculated.", "The remaining notes are on the crystal's structure and ground state.", "r²SCAN puts the magnetic metals Cr, Fe and Co too low in energy beside many of their compounds, so one that has been made can seem unstable, most of all where that element is among its competing phases."], "caution": "Some of these results are doubtful; see the notes after them.", "structure": {"cell": {"a": 2.727}, "sites": [["Fe", "1a", 0, 0, 0], ["Si", "1b", 0.5, 0.5, 0.5]], "relaxed_in": "r²SCAN", "starting_structure": "a calculated one from the Materials Cloud three-dimensional crystals database, as copied in the data set Massive Atomic Diversity"}, "values": {"seebeck_coefficient_microvolt_per_K": null}, "ground_state": {"method": "r²SCAN", "program": "dft", "energy_above_hull_meV_per_atom": 7, "magnetic_order": "none"}, "notes_on_the_results": {"notes": ["The fit to HSE06's levels misses by more than our check allows. The interpolation misses further points near the edges by about 15 meV, which is more than our check allows. So the figures are only a guide, and aren't counted as this crystal's values.", "The bands are r²SCAN's, corrected by a fit to HSE06's own levels at 116 k-points. Near the edges the fit misses a point that is left out of it by about 44 meV, on average.", "The bands have an overlap of 0.84 eV, against an overlap of 0.33 eV in r²SCAN with spin–orbit coupling. A narrow gap or an overlap can change much with the method, and these results with it.", "Within 0.3 eV of their bottom, the conduction bands have minima at a point near k = (0.43, 0.42, 0.42) (8 valleys). Here k is in the reciprocal axes of the conventional cell. Near the conduction band's bottom the fit misses one of HSE06's own levels by 149 meV, so a valley there may be only the fit's, and the electrons' masses and coefficients may be well off. Valleys with a barrier of under 15 meV between them count as one.", "If the real crystal has a gap, even HSE06 may leave it too narrow or closed, since the structure was relaxed without one, which can move the bonds that set it.", "The undoped crystal's own electrons and holes change the coefficient by 10 μV/K or more up to 10²¹ per cm³ at 300 K, up to 10²¹ at 600 K and up to 10²¹ at 900 K, and the second set's often at heavier doping and lower temperature too. Those values, of which some even have their sign reversed, hang on the overlap, and on giving electrons and holes the same relaxation time.", "The undoped values hang on the overlap, and the coefficient above all on the assumption that electrons and holes have the same relaxation time.", "The highest power factor is sought among the dopings of 10¹⁷ to 10²¹ per cm³ that give the coefficient the carriers' own sign, and leave the Fermi level within 0.5 eV of the overlap. At 300 and 600 K it is still rising at one of those limits. At 300, 600 and 900 K its coefficient is under 100 μV/K in size, so the carriers' own conduction of heat would leave a poor thermoelectric.", "The remaining notes are on the crystal's structure and ground state.", "The crystal lies 7 meV per atom above another structure of this formula, one from the Materials Project in space group P2_13."]}, "run_times": {"this_property": ["r²SCAN+SOC single point with band energies, 8 runs (2 atoms, 2,916 k-points): from 7 s (bands at 14 k-points) to 15 s (bands at 37 k-points) on 4 vCPUs, summing to 84 s.", "Gaussian-process model of a hybrid's correction to the bands, 5 runs: 2 s each on 4 vCPUs (AMD EPYC), summing to 10 s.", "HSE06+SOC single point with band energies, 4 runs (2 atoms, 500 k-points, light settings): from 1.8 min (bands at 20 k-points) to 3.2 min (bands at 28 k-points) on 16 vCPUs (AMD EPYC), summing to 9.6 min.", "BoltzTraP2, band interpolation and Boltzmann transport (2 atoms, 6 bands, 598 irreducible k-points): 87 s on 4 vCPUs (AMD EPYC).", "BoltzTraP2, band interpolation and search for valleys (2 atoms, 6 bands, 598 irreducible k-points): 87 s on 4 vCPUs (AMD EPYC).", "Together these used 2.8 vCPU-hours."]}}